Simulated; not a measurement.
{"material": "amorphous SiO₂/largely crystalline HfO₂ with an oxide layer of Sr, at 10.9×10¹⁴ cations/cm²", "family": "thinner and thicker dipole layers between amorphous silica and largely crystalline hafnia", "design": {"dopant": "Sr", "codopant": null, "share": 50, "cations": 12}, "added_cations_1e14_per_cm2": {"Sr": 10.88}, "method": "Learned potentials made this structure. NEP89 quenched the two films, and PET-MAD relaxed them, and then, with every mass set to 25 u, melted the middle of the stack at 5000 K, held it at 3200 K for 4.5 ps, cooled it to 1400 K in 9 ps and then to 100 K, and relaxed it. r²SCAN at 500 eV (PAW, Γ point, dipole correction) then relaxed it for up to 12 steps, towards 0.12 eV/Å. Atoms tagged 0 stayed where the potentials put them, and those tagged 2 moved as one body. The undoped stacks' and crystalline oxides' values were calculated beforehand in the DFT code, with the same PAW files. A threshold shift is the vacuum step of a blank, which is the same stack with a layer of HfO₂, less this stack's. The blank's layer has as many cations as this one. What HSE06 adds to the blank is taken from a blank with eight. No cell was tested for whether bonds still join the silica to the hafnia.", "check_against_measurements": "At this dose the method failed its check. With La, Al and Y, mean shifts from the blank were 0.37 V off, where predicting no shift gives 0.29, though the three came out in the measured order. From the stack with no layer, which wasn't the check's zero, they were 0.20 V off. The measured values were interpolated or scaled from other doses, and the other elements and quantities are unchecked at this one. Measured with Sr alone, in other stacks: the most negative of five caps of unknown dose (Kirsch et al., Applied Physics Letters, 2008), whose shifts were 0.25 to 0.6 V in size (Sivasubramani et al., VLSI Symposium 2007).", "limits": "There is no silicon channel, gate metal or fixed charge, and the layer was put at the interface by hand. The potentials have no explicit long-range electrostatics. PET-MAD's energies favour large dipoles more than r²SCAN's do, so it probably exaggerates differences between layers. The slab's free faces can set its gap. The melt's height is fixed by an assumed volume for each oxide, which the added thickness mostly repeats.", "note": "This is one small glass. Its step scatters from glass to glass by 0.6 to 1.2 V, depending on the layer, so only the mean of many is a prediction. A state's shares are as the DFT code divides it among the atoms, and another division would give other shares.", "zero_of_the_shifts": "The blank only adds HfO₂ to HfO₂, which should shift nothing, yet its vacuum step lies 0.41 ± 0.05 V from that of the stack with no layer, for an unknown cause. So the zero of these shifts is unsure by about that much, and those from the blank were mostly more negative than the measured ones.", "threshold_shift_of_all_cells_V": {"mean": -1.608, "standard_error": 0.092, "cells": 128, "mean_from_the_stack_with_no_layer": -1.198}, "r2SCAN": {"vacuum_step_hafnia_less_silica_eV": 2.106, "slab_gap_eV": 2.153, "highest_filled_state_shares": {"Si": 0.0, "O": 0.94, "Hf": 0.03, "Sr": 0.03}, "lowest_empty_state_shares": {"Si": 0.21, "O": 0.7, "Hf": 0.0, "Sr": 0.09}, "threshold_shift_V": -3.711, "largest_force_left_eV_per_angstrom": 0.459, "dopants": {"Sr": {"effective_coordination_number": 4.58, "oxygen_bond_angstrom": 2.483, "share_of_its_oxygens_on_Si": 0.67, "share_of_its_oxygens_on_Hf": 0.39}}, "Si_O_Si_bridges": 39, "oxygens_on_one_Si": 18, "O_O_bonds": 0}, "structure_from_the_learned_potentials": {"cell_angstrom": [10.5, 10.5, 30.0], "elements": "Si Si Si O Si O Si O O O O Si Si Si Si O O Si O Si Si O O Si O Si O O Si O O Si O Si O Si Si O Si Si Si O O O O O O O O Si O O O O Si O O O O O O O O O O O O O O O O O O Hf Hf O O O O O O O O O Hf O O O O O O O O Hf O O O Hf O Hf O O Hf O Hf Hf Hf O O O Hf O O Hf Hf O O Hf O O Hf Hf O O O Hf Hf O O Hf Hf O Hf O O O O Hf Hf O O Hf O O O Sr O Sr O O Sr O Sr Sr Sr Sr O O O O O O Sr Sr Sr Sr O Sr", "tags": "101111000111011101011101101001101000010001110000010101001001000001010111211112112111222122212111221211221122222222112222112121111211212112121221111111111111111111111111", "positions_angstrom": [[3.517, 6.01, 10.959], [4.583, 10.281, 5.972], [4.527, 3.058, 10.366], [9.899, 2.438, 11.834], [9.766, 6.511, 17.449], [8.206, 3.935, 9.951], [7.96, 3.932, 8.357], [3.571, 0.845, 5.214], [2.392, 4.998, 7.476], [10.316, 3.405, 14.267], [5.963, 7.028, 9.464], [6.168, 7.15, 11.082], [2.43, 1.911, 5.731], [2.444, 0.973, 10.909], [5.103, 5.347, 15.863], [3.03, 0.357, 9.513], [4.439, 0.126, 7.575], [9.16, 3.182, 13.185], [9.932, 1.533, 7.23], [8.258, 5.125, 11.047], [9.809, 0.994, 11.095], [4.615, 7.054, 11.611], [4.771, 2.489, 8.752], [3.178, 0.562, 13.814], [2.431, 5.848, 12.092], [3.667, 1.329, 8.376], [5.53, 2.461, 11.393], [2.744, 3.464, 5.302], [8.448, 7.494, 6.528], [5.036, 6.884, 15.249], [2.884, 2.136, 14.001], [3.612, 7.319, 6.259], [3.027, 6.707, 9.57], [7.721, 10.218, 5.79], [0.664, 5.128, 5.61], [2.115, 6.365, 8.307], [6.062, 6.389, 7.997], [9.254, 10.384, 12.032], [2.249, 4.91, 5.851], [8.604, 1.15, 8.084], [9.87, 1.815, 5.626], [2.905, 0.165, 12.181], [0.042, 8.478, 10.06], [8.979, 6.407, 10.297], [9.361, 3.34, 5.289], [0.924, 1.578, 5.161], [7.606, 2.42, 7.899], [9.434, 7.773, 7.806], [8.337, 8.736, 5.488], [9.977, 7.218, 9.294], [4.711, 6.505, 7.137], [2.927, 2.529, 10.798], [7.852, 10.403, 7.403], [0.873, 0.82, 10.581], [9.651, 4.77, 6.032], [9.295, 4.494, 7.605], [0.614, 6.178, 8.818], [6.132, 10.405, 5.445], [3.072, 6.178, 5.202], [6.894, 8.378, 11.756], [4.128, 8.732, 5.672], [7.008, 7.414, 7.222], [8.808, 6.131, 5.698], [6.715, 4.896, 7.987], [2.352, 7.602, 7.268], [9.93, 8.131, 17.47], [8.712, 0.802, 5.047], [8.626, 5.968, 16.483], [2.51, 1.845, 7.358], [9.099, 0.902, 9.582], [4.277, 4.657, 10.42], [9.03, 4.696, 12.396], [8.627, 1.697, 24.88], [2.969, 7.015, 20.881], [8.655, 10.48, 20.756], [4.269, 6.873, 19.393], [1.94, 8.894, 17.278], [8.597, 3.448, 22.925], [1.519, 6.946, 19.349], [0.61, 1.589, 17.227], [0.942, 8.683, 24.953], [4.628, 0.112, 19.381], [7.344, 1.649, 20.676], [1.856, 3.523, 19.013], [4.752, 5.185, 23.41], [8.631, 8.689, 24.889], [8.594, 10.436, 22.933], [2.003, 5.155, 21.053], [5.871, 3.438, 23.113], [3.381, 1.689, 24.892], [8.6, 6.947, 22.924], [4.522, 1.767, 21.307], [0.627, 6.941, 23.124], [3.168, 3.45, 20.798], [4.53, 3.496, 19.317], [9.776, 3.404, 19.229], [3.383, 8.68, 24.88], [7.341, 6.938, 24.506], [1.98, 1.791, 20.945], [10.007, 5.193, 23.411], [5.155, 8.706, 17.505], [4.509, 8.699, 21.278], [7.336, 3.443, 24.506], [3.348, 6.918, 22.932], [8.462, 6.76, 20.791], [3.176, 0.108, 20.813], [10.007, 8.688, 23.423], [3.342, 10.442, 22.935], [3.342, 3.429, 22.926], [3.381, 5.176, 24.886], [10.008, 1.69, 23.418], [0.94, 1.691, 24.948], [0.938, 5.191, 24.944], [7.339, 10.44, 24.514], [5.556, 8.69, 19.421], [9.376, 6.221, 19.05], [0.619, 3.44, 23.127], [2.092, 10.436, 24.523], [6.192, 8.686, 24.937], [0.62, 10.438, 23.14], [8.41, 3.395, 20.744], [5.754, 5.25, 19.592], [6.186, 5.189, 24.935], [9.994, 10.455, 19.237], [8.628, 5.197, 24.876], [0.608, 5.059, 19.55], [5.797, 1.887, 19.322], [1.995, 8.862, 20.823], [7.218, 9.719, 19.673], [2.091, 6.932, 24.516], [0.937, 8.936, 18.967], [9.828, 5.178, 21.269], [4.75, 1.69, 23.416], [7.262, 5.126, 21.102], [6.188, 1.696, 24.939], [9.803, 1.721, 21.254], [7.061, 3.651, 19.144], [4.759, 8.684, 23.413], [0.641, 1.743, 19.235], [5.866, 10.439, 23.129], [9.455, 8.58, 21.217], [2.091, 3.436, 24.514], [5.873, 6.935, 23.115], [4.538, 5.179, 21.296], [6.21, 4.471, 15.104], [0.084, 10.015, 15.923], [6.86, 7.083, 19.585], [7.686, 3.66, 16.822], [4.752, 0.199, 14.046], [6.838, 5.711, 11.51], [9.232, 8.086, 12.575], [0.616, 5.563, 17.358], [3.125, 6.849, 17.317], [0.873, 9.893, 8.448], [5.378, 2.827, 13.793], [1.499, 3.546, 16.286], [5.598, 5.472, 17.441], [7.844, 2.407, 13.61], [5.957, 1.677, 17.411], [2.066, 0.198, 19.061], [8.499, 9.082, 14.595], [2.29, 9.996, 14.619], [1.597, 3.747, 12.707], [3.794, 8.066, 13.73], [7.146, 10.498, 13.265], [3.776, 0.102, 17.091], [3.567, 4.788, 15.754], [7.139, 7.86, 16.324]]}, "structure_after_r2SCAN": {"cell_angstrom": [10.5, 10.5, 30.0], "elements": "Si Si Si O Si O Si O O O O Si Si Si Si O O Si O Si Si O O Si O Si O O Si O O Si O Si O Si Si O Si Si Si O O O O O O O O Si O O O O Si O O O O O O O O O O O O O O O O O O Hf Hf O O O O O O O O O Hf O O O O O O O O Hf O O O Hf O Hf O O Hf O Hf Hf Hf O O O Hf O O Hf Hf O O Hf O O Hf Hf O O O Hf Hf O O Hf Hf O Hf O O O O Hf Hf O O Hf O O O Sr O Sr O O Sr O Sr Sr Sr Sr O O O O O O Sr Sr Sr Sr O Sr", "tags": "101111000111011101011101101001101000010001110000010101001001000001010111211112112111222122212111221211221122222222112222112121111211212112121221111111111111111111111111", "positions_angstrom": [[3.554, 5.913, 10.94], [4.583, 10.281, 5.972], [4.552, 2.942, 10.454], [9.88, 2.454, 11.851], [9.358, 6.674, 17.198], [8.171, 3.939, 9.95], [7.96, 3.932, 8.357], [3.571, 0.845, 5.214], [2.392, 4.998, 7.476], [10.342, 3.517, 14.245], [5.926, 7.034, 9.434], [6.141, 7.166, 11.044], [2.43, 1.911, 5.731], [2.438, 0.985, 10.934], [4.718, 5.264, 15.595], [2.962, 0.398, 9.492], [4.439, 0.126, 7.575], [9.165, 3.211, 13.207], [9.932, 1.533, 7.23], [8.241, 5.13, 11.057], [9.784, 1.02, 11.135], [4.601, 7.013, 11.57], [4.771, 2.489, 8.752], [2.854, 0.219, 13.77], [2.419, 5.838, 12.028], [3.667, 1.329, 8.376], [5.525, 2.176, 11.405], [2.744, 3.464, 5.302], [8.448, 7.494, 6.528], [4.555, 6.774, 14.992], [2.69, 1.753, 14.251], [3.612, 7.319, 6.259], [3.08, 6.592, 9.539], [7.721, 10.218, 5.79], [0.664, 5.128, 5.61], [2.115, 6.365, 8.307], [6.062, 6.389, 7.997], [9.1, 10.412, 11.966], [2.249, 4.91, 5.851], [8.604, 1.15, 8.084], [9.87, 1.815, 5.626], [3.017, 0.086, 12.085], [0.051, 8.462, 10.072], [8.961, 6.386, 10.25], [9.361, 3.34, 5.289], [0.924, 1.578, 5.161], [7.606, 2.42, 7.899], [9.434, 7.773, 7.806], [8.337, 8.736, 5.488], [9.972, 7.215, 9.304], [4.711, 6.505, 7.137], [2.918, 2.534, 10.875], [7.852, 10.403, 7.403], [0.86, 0.764, 10.694], [9.651, 4.77, 6.032], [9.295, 4.494, 7.605], [0.615, 6.192, 8.802], [6.132, 10.405, 5.445], [3.072, 6.178, 5.202], [6.849, 8.453, 11.595], [4.128, 8.732, 5.672], [7.008, 7.414, 7.222], [8.808, 6.131, 5.698], [6.715, 4.896, 7.987], [2.352, 7.602, 7.268], [9.568, 8.281, 17.21], [8.712, 0.802, 5.047], [8.22, 6.166, 16.204], [2.51, 1.845, 7.358], [9.166, 0.902, 9.55], [4.372, 4.562, 10.513], [8.97, 4.702, 12.404], [8.163, 1.784, 24.624], [2.499, 7.116, 20.646], [8.192, 10.527, 20.523], [3.795, 6.95, 19.166], [1.568, 8.975, 17.031], [8.132, 3.535, 22.669], [1.063, 7.048, 19.096], [-0.092, 1.734, 17.068], [0.478, 8.77, 24.697], [4.217, 0.164, 19.126], [6.874, 1.707, 20.339], [1.349, 3.605, 18.82], [4.287, 5.273, 23.154], [8.166, 8.777, 24.633], [8.13, 10.524, 22.677], [1.522, 5.259, 20.822], [5.407, 3.526, 22.857], [2.917, 1.777, 24.636], [8.136, 7.035, 22.668], [4.08, 1.871, 21.007], [0.162, 7.029, 22.868], [2.685, 3.542, 20.574], [4.014, 3.567, 19.042], [9.27, 3.544, 18.959], [2.918, 8.768, 24.624], [6.876, 7.026, 24.25], [1.508, 1.871, 20.751], [9.543, 5.281, 23.155], [4.707, 8.705, 17.276], [4.057, 8.777, 21.022], [6.871, 3.53, 24.25], [2.884, 7.006, 22.676], [7.983, 6.855, 20.542], [2.733, 0.209, 20.555], [9.543, 8.776, 23.167], [2.877, 10.53, 22.679], [2.878, 3.517, 22.67], [2.916, 5.264, 24.63], [9.543, 1.778, 23.162], [0.476, 1.779, 24.692], [0.473, 5.279, 24.688], [6.874, 10.528, 24.258], [5.108, 8.732, 19.195], [8.922, 6.357, 18.776], [0.155, 3.528, 22.871], [1.628, 10.524, 24.267], [5.727, 8.774, 24.681], [0.156, 10.526, 22.884], [7.909, 3.479, 20.488], [5.264, 5.32, 19.342], [5.722, 5.277, 24.679], [9.553, 10.505, 19.037], [8.163, 5.285, 24.62], [0.134, 5.19, 19.335], [5.292, 1.996, 19.054], [1.557, 8.984, 20.541], [6.803, 9.697, 19.465], [1.626, 7.02, 24.26], [0.529, 9.055, 18.695], [9.342, 5.286, 20.998], [4.286, 1.778, 23.16], [6.784, 5.191, 20.825], [5.724, 1.783, 24.683], [9.331, 1.825, 20.951], [6.574, 3.721, 18.832], [4.294, 8.772, 23.157], [0.103, 1.817, 19.113], [5.402, 10.527, 22.873], [9.0, 8.646, 20.981], [1.627, 3.524, 24.258], [5.408, 7.023, 22.859], [4.062, 5.242, 21.034], [5.98, 4.43, 15.052], [-0.454, 10.214, 15.68], [6.388, 7.115, 19.305], [7.758, 3.818, 16.691], [4.317, -0.338, 14.223], [6.839, 5.762, 11.489], [9.059, 8.173, 12.668], [0.165, 5.649, 17.101], [2.772, 6.953, 17.069], [0.813, 9.957, 8.549], [5.119, 2.332, 14.783], [1.228, 3.522, 16.394], [4.904, 5.491, 17.211], [7.892, 2.411, 13.723], [5.33, 1.749, 17.07], [1.618, 0.37, 18.785], [8.03, 9.258, 14.411], [1.643, 9.718, 14.118], [1.981, 3.801, 13.206], [3.284, 7.873, 13.451], [6.825, 10.671, 12.846], [3.355, 0.074, 16.879], [3.298, 4.479, 15.169], [6.582, 7.955, 15.939]]}, "run_times": ["melt and quench of 2 cells with the learned potential PET-MAD, 64 runs (168 atoms): 3,206 to 5,577 s each on 4 vCPUs (AMD EPYC, Intel Xeon).", "r²SCAN relaxation, 128 runs (168 atoms): 98 to 1,326 s each on 16 vCPUs (AMD EPYC, Intel Xeon).", "HSE06 single point, 4 runs (168 atoms): 426 to 1,154 s each on 16 vCPUs (AMD EPYC, Intel Xeon)."]}